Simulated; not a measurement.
{"material": "amorphous Hf₀.₈Sc₀.₂O₁.₉ on 4H-SiC", "family": "amorphous insulators on GaN and silicon carbide", "design": {"channel": "4H-SiC", "host": "Hf", "guest": "Sc", "share": 0.2, "nitrogen": 0}, "what": "one cell of amorphous Hf₀.₈Sc₀.₂O₁.₉", "formula": "Hf24Sc6O57", "method": "Quenched from the melt with the learned potential PET-MAD, which also gave the vibrations, and relaxed with its cell in r²SCAN (our DFT code). The gap with vibrations is from one snapshot, so its difference from the gap at rest is noisy. A gap is at Γ. It passes over one filled level for every 20 anions, and up to as many empty ones that are spread over fewer than ten atoms. The optical permittivity is from r²SCAN in VASP.", "check_against_measurements": {"summary": "Barriers for holes were compared with 18 photoemission values from three groups, mostly of simple oxides on GaN. A change of insulator within one group's values was 0.63 eV off, against 1.03 eV for predicting no change, but among the metal oxides alone it was hardly better than predicting no change. Barriers for electrons failed the same check (1.6 eV off, no better than no change), and oxynitrides, the interface's own dipole and the other properties are unchecked.", "properties": {"barrier for holes": {"bar": "missed, with an error in a change of 0.63 eV, where 0.5 was allowed and predicting no change gives 1.03", "least_change_taken_as_resolved": "0.65 eV"}}, "failed": {"barrier for electrons": "an error in a change of 1.63 eV, against a bar of 0.50 and 1.60 for predicting no change"}}, "known_limit": "Against 12 measured cases on GaN and SiC, ten of this method's conduction edges were within about 0.8 eV, as often high as low. MgO's was about 3 eV too low, and that of an oxide of Al and Ti 1.5 eV too high. So a change in the barrier for electrons between insulators was no better than predicting none.", "caveats": ["By our own rule, a cell is partly crystallised if its cations' strongest Bragg peak is over half a perfect crystal's. Glassy ones have 0.15 to 0.4 of it, and some lie between.", "The hybrid's gaps of these glasses can miss those of real films by about 2 eV either way. Silica's is 9.9 eV against a measured 8.9 (Afanas'ev and Stesmans, 2000), and MgO's barriers on GaN are 2.3 eV for holes and 0.1 for electrons, against a measured 1.2 and 2.8 (Supardan and colleagues, 2019)."], "quench_ps": 14.1, "partly_crystallised": false, "density_g_cm3": 7.288, "optical_permittivity_zz": 3.754, "gap_ev": {"r2scan": 4.655, "hse06": 5.79, "dielectric_dependent_pbe0": 6.706, "dielectric_dependent_pbe0_with_vibrations": 6.6}, "cations": {"Hf": {"anions_around": 6.042, "median_bond_angstrom": 2.07}, "Sc": {"anions_around": 5.833, "median_bond_angstrom": 2.087}}, "largest_force_left_ev_angstrom": 0.031, "structure_from_learned_potential": {"lattice_angstrom": [[10.756, 0.0, 0.0], [0.0, 10.756, 0.0], [0.0, 0.0, 10.756]], "sites_fractional": [["Hf", 0.794, 0.5848, 0.4835], ["O", 0.9536, 0.4629, 0.4954], ["O", 0.3926, 0.3074, 0.8966], ["Hf", 0.5254, 0.9435, 0.7486], ["O", 0.9567, 0.4987, 0.7923], ["O", 0.2493, 0.3397, 0.1145], ["O", 0.1492, 0.7061, 0.7096], ["O", 0.3546, 0.1143, 0.0951], ["Hf", 0.1891, 0.9862, 0.3413], ["O", 0.1918, 0.5792, 0.5038], ["O", 0.7229, 0.4386, 0.3816], ["Sc", 0.2832, 0.7328, 0.5642], ["Hf", 0.6336, 0.4109, 0.2137], ["O", 0.1406, 0.0023, 0.0237], ["Sc", 0.6019, 0.6875, 0.9929], ["O", 0.3603, 0.8596, 0.7071], ["O", 0.4668, 0.5841, 0.8962], ["Hf", 0.7964, 0.2236, 0.0443], ["Hf", 0.7438, 0.8456, 0.2578], ["O", 0.3231, 0.5938, 0.1484], ["Hf", 0.3568, 0.4873, 0.4618], ["Hf", 0.3642, 0.254, 0.2543], ["O", 0.9686, 0.1973, 0.1209], ["O", 0.6492, 0.1952, 0.5261], ["O", 0.942, 0.2464, 0.3832], ["Hf", 0.985, 0.1589, 0.7841], ["O", 0.3289, 0.2034, 0.6846], ["O", 0.2545, 0.9016, 0.4921], ["O", 0.7598, 0.432, 0.6333], ["Hf", 0.7617, 0.7626, 0.7192], ["O", 0.1134, 0.0124, 0.7422], ["O", 0.7006, 0.6082, 0.8299], ["Hf", 0.5791, 0.0212, 0.4372], ["O", 0.2383, 0.5009, 0.8923], ["O", 0.6362, 0.8397, 0.8613], ["Sc", 0.0608, 0.8892, 0.8759], ["O", 0.0137, 0.963, 0.3255], ["Hf", 0.3154, 0.9204, 0.0426], ["O", 0.6632, 0.1, 0.0107], ["O", 0.1176, 0.238, 0.8882], ["O", 0.2168, 0.7978, 0.9408], ["Hf", 0.8017, 0.305, 0.5047], ["Hf", 0.8955, 0.0975, 0.2787], ["O", 0.6683, 0.9006, 0.6269], ["O", 0.7576, 0.0107, 0.3747], ["Hf", 0.0941, 0.2915, 0.4868], ["O", 0.8889, 0.8129, 0.8484], ["O", 0.4128, 0.0012, 0.9013], ["Hf", 0.1482, 0.1824, 0.0717], ["O", 0.7385, 0.4032, 0.0302], ["O", 0.7344, 0.7796, 0.0853], ["O", 0.7397, 0.243, 0.2229], ["O", 0.5758, 0.1215, 0.7921], ["O", 0.5683, 0.8625, 0.3203], ["O", 0.8476, 0.2617, 0.8619], ["O", 0.574, 0.5871, 0.1615], ["O", 0.3822, 0.6077, 0.6659], ["Sc", 0.2914, 0.6698, 0.83], ["Hf", 0.5181, 0.2381, 0.6609], ["O", 0.9171, 0.0365, 0.9007], ["O", 0.4728, 0.4078, 0.5858], ["Hf", 0.7908, 0.4355, 0.8288], ["Hf", 0.0476, 0.56, 0.6414], ["O", 0.8315, 0.9828, 0.1451], ["O", 0.8984, 0.6831, 0.6104], ["Hf", 0.2675, 0.0294, 0.6344], ["Hf", 0.3657, 0.4617, 0.0263], ["O", 0.2498, 0.3451, 0.3944], ["O", 0.4653, 0.8013, 0.0642], ["Hf", 0.4896, 0.1646, 0.9676], ["O", 0.937, 0.2201, 0.6154], ["O", 0.1661, 0.1183, 0.5005], ["O", 0.1408, 0.3826, 0.6435], ["O", 0.6503, 0.6467, 0.5951], ["O", 0.4984, 0.3149, 0.111], ["Sc", 0.2407, 0.3385, 0.7941], ["O", 0.8098, 0.7061, 0.3497], ["O", 0.4686, 0.4044, 0.3229], ["O", 0.4581, 0.1181, 0.3412], ["Hf", 0.4275, 0.7155, 0.2323], ["Sc", 0.777, 0.9284, 0.9716], ["Hf", 0.5482, 0.536, 0.7149], ["O", 0.2928, 0.8693, 0.2297], ["O", 0.1892, 0.1516, 0.258], ["O", 0.4026, 0.6616, 0.4111], ["O", 0.4652, 0.0441, 0.5883], ["O", 0.6008, 0.3676, 0.7856]]}, "structure_after_r2scan": {"lattice_angstrom": [[10.626, 0.184, 0.19], [0.184, 10.791, -0.198], [0.19, -0.198, 10.869]], "sites_fractional": [["Hf", 0.7984, 0.5876, 0.4807], ["O", 0.9576, 0.4604, 0.4987], ["O", 0.3858, 0.2982, 0.8927], ["Hf", 0.532, 0.9407, 0.7478], ["O", 0.957, 0.494, 0.7916], ["O", 0.2421, 0.3442, 0.1115], ["O", 0.1452, 0.7121, 0.7226], ["O", 0.3513, 0.1183, 0.0958], ["Hf", 0.1911, 0.998, 0.3442], ["O", 0.192, 0.5877, 0.5114], ["O", 0.7269, 0.4394, 0.383], ["Sc", 0.2862, 0.7393, 0.5681], ["Hf", 0.6346, 0.4112, 0.216], ["O", 0.1463, 0.0076, 0.0105], ["Sc", 0.6035, 0.6834, 0.9957], ["O", 0.3614, 0.8681, 0.7022], ["O", 0.4648, 0.5786, 0.8973], ["Hf", 0.7991, 0.2175, 0.0366], ["Hf", 0.7481, 0.843, 0.2566], ["O", 0.3241, 0.5913, 0.1514], ["Hf", 0.3569, 0.4869, 0.468], ["Hf", 0.3548, 0.2634, 0.2489], ["O", 0.9661, 0.1951, 0.1196], ["O", 0.6447, 0.1993, 0.5246], ["O", 0.9355, 0.242, 0.3857], ["Hf", 0.9818, 0.1509, 0.7792], ["O", 0.3261, 0.1999, 0.6859], ["O", 0.2556, 0.9013, 0.4871], ["O", 0.7529, 0.44, 0.6369], ["Hf", 0.7691, 0.757, 0.7285], ["O", 0.1137, 0.0067, 0.7352], ["O", 0.6999, 0.6044, 0.8323], ["Hf", 0.5702, 0.0342, 0.4221], ["O", 0.2332, 0.5001, 0.8936], ["O", 0.6344, 0.8354, 0.8673], ["Sc", 0.0704, 0.8825, 0.8688], ["O", 0.0173, 0.9683, 0.3251], ["Hf", 0.3182, 0.9195, 0.0444], ["O", 0.6637, 0.0966, 0.0108], ["O", 0.1057, 0.2368, 0.8856], ["O", 0.2234, 0.795, 0.9459], ["Hf", 0.796, 0.3066, 0.5091], ["Hf", 0.8954, 0.0969, 0.2721], ["O", 0.6923, 0.8992, 0.6469], ["O", 0.7537, 0.014, 0.366], ["Hf", 0.0887, 0.2966, 0.4846], ["O", 0.8963, 0.8089, 0.8529], ["O", 0.4245, 0.9933, 0.9091], ["Hf", 0.1482, 0.1848, 0.067], ["O", 0.7415, 0.4011, 0.031], ["O", 0.7337, 0.7764, 0.0858], ["O", 0.7335, 0.2406, 0.216], ["O", 0.5742, 0.1181, 0.7911], ["O", 0.5674, 0.8666, 0.3189], ["O", 0.8363, 0.2554, 0.8546], ["O", 0.5777, 0.5898, 0.1686], ["O", 0.3885, 0.6137, 0.6655], ["Sc", 0.2922, 0.6617, 0.8322], ["Hf", 0.5143, 0.2377, 0.6688], ["O", 0.9124, 0.0387, 0.9019], ["O", 0.4694, 0.4039, 0.5904], ["Hf", 0.7913, 0.4325, 0.832], ["Hf", 0.0502, 0.5641, 0.6454], ["O", 0.8401, 0.9726, 0.143], ["O", 0.9046, 0.683, 0.6057], ["Hf", 0.2713, 0.0292, 0.6287], ["Hf", 0.3627, 0.4597, 0.0224], ["O", 0.2452, 0.355, 0.3923], ["O", 0.4644, 0.7948, 0.0683], ["Hf", 0.4895, 0.162, 0.9679], ["O", 0.9369, 0.2276, 0.618], ["O", 0.1715, 0.125, 0.5009], ["O", 0.1508, 0.3868, 0.6377], ["O", 0.6535, 0.6509, 0.5989], ["O", 0.4949, 0.3211, 0.1059], ["Sc", 0.2297, 0.3379, 0.7954], ["O", 0.8119, 0.7052, 0.3494], ["O", 0.4697, 0.4018, 0.3248], ["O", 0.4404, 0.1237, 0.3375], ["Hf", 0.4246, 0.714, 0.2352], ["Sc", 0.7772, 0.9234, 0.9747], ["Hf", 0.5553, 0.5326, 0.7112], ["O", 0.2923, 0.8747, 0.229], ["O", 0.1792, 0.1603, 0.2563], ["O", 0.4018, 0.6579, 0.4123], ["O", 0.4742, 0.0375, 0.584], ["O", 0.6002, 0.365, 0.786]]}, "run_times": ["r²SCAN and HSE06 on the channel's crystal in our DFT code (8 atoms): 8 s on 16 vCPUs (Intel Xeon).", "melt, quench and vibrations of the glass with PET-MAD, 6 runs (87 atoms): 2,039 to 2,196 s each on 4 vCPUs (AMD EPYC).", "r²SCAN relaxation of the glass in our DFT code, 6 runs (87 atoms): 123 to 295 s each on 16 vCPUs (AMD EPYC, Intel Xeon).", "levels of the glass in our DFT code, once with HSE06 and twice with dielectric-dependent PBE0, 6 runs (87 atoms): 292 to 955 s each on 16 vCPUs (AMD EPYC, Intel Xeon).", "melt and quench of the insulator on the channel with PET-MAD, 10 runs (267 atoms): 699 to 1,889 s each on 16 vCPUs (AMD EPYC, Intel Xeon).", "r²SCAN relaxation of the stack in our DFT code, 10 runs (363 atoms): 223 to 394 s each on 16 vCPUs (AMD EPYC, Intel Xeon)."]}